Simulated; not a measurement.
{"formula": "Ta3Sb2S6", "space_group": "P6_3/mcm", "property": "band gap", "method": {"name": "HSE06, without phonons or spin–orbit coupling, but for the values that name the coupling", "program": "dft", "known_error": "In our tests HSE06 closed several narrow gaps, of up to 0.3 eV, and an optical one of 0.75 eV. A zero can also be false where the real crystal has a lower symmetry."}, "notes": ["The calculation keeps the crystal's symmetry, so it could miss a gap that needs orbitals or charges to order, or atoms to pair."], "values": {"band_gap_eV": 0.0, "band_gap_with_spin_orbit_eV": 0.0}, "structure": {"cell": {"a": 5.723, "c": 17.119}, "sites": [["Ta", "6g", 0.3264, 0, 0.25], ["Sb", "4d", "1/3", "2/3", 0], ["S", "4e", 0, 0, 0.1568], ["S", "8h", "1/3", "2/3", 0.1602]], "relaxed_in": "r²SCAN", "starting_structure": "a guess, made by putting other elements into another crystal's structure, and relaxing or resizing it with learned potentials"}, "ground_state": {"method": "r²SCAN", "program": "dft", "energy_above_hull_meV_per_atom": 22, "band_gap_eV": 0.0, "band_gap_with_spin_orbit_eV": 0.0, "magnetic_order": "none"}, "notes_on_the_results": {"notes": ["When HSE06 is made self-consistent with spin–orbit coupling, there is still no gap."]}, "run_times": {"this_property": ["HSE06 single point with band energies (22 atoms, 50 k-points, bands at 8 k-points): 2.0 min on 16 vCPUs (Intel Xeon).", "HSE06 single point (22 atoms, 50 k-points): 39 s on 16 vCPUs (Intel Xeon).", "r²SCAN+SOC single point with band energies (22 atoms, 72 k-points, with a search for the band edges over many further k-points): 27 s on 16 vCPUs (Intel Xeon).", "HSE06+SOC single point with band energies (22 atoms, 50 k-points, bands at 2 k-points): 14 min on 8 vCPUs (Intel Xeon).", "Together these used 2.7 vCPU-hours."]}}